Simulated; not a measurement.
{"formula": "Cu2RhSn", "space_group": "P4/mmm", "property": "Mössbauer parameters", "of": {"nucleus": "119Sn"}, "method": {"name": "r²SCAN", "program": "dft", "known_error": "In our tests its isomer shifts missed 27 measured ones by 0.12 mm/s on average, and its splittings were typically a quarter off, and too large for tin(II)."}, "notes": ["The parameters are for atoms at rest. Velocities are for the γ ray of 23.87 keV. The splitting has the sign of eQVzz, for the excited level's tabulated quadrupole moment Q of −132 mb (Stone, IAEA, INDC(NDS)-0833, 2021).", "The isomer shift is against CaSnO₃ or SnO₂, from the density at the nucleus by a straight line that is fitted to the measured shifts of 27 sites. How well it ranks similar crystals hasn't been tested.", "Spin–orbit coupling is left out, which can move the gradients at and beside Sn. In our tests it moved some heavy elements' by next to nothing, and Bi's in Bi₂Se₃ by over half."], "values": {"sites": {"Sn": {"isomer_shift_mm_per_s": 1.45, "quadrupole_splitting_mm_per_s": -0.73, "Vzz_1e21_V_per_m2": 8.85, "asymmetry": 0, "Vzz_axis": "along c"}}}, "structure": {"cell": {"a": 3.82, "c": 3.906}, "sites": [["Cu", "2e", 0, 0.5, 0.5], ["Rh", "1a", 0, 0, 0], ["Sn", "1c", 0.5, 0.5, 0]], "relaxed_in": "r²SCAN", "starting_structure": "a calculated one from the Alexandria database"}, "ground_state": {"method": "r²SCAN", "program": "dft", "energy_above_hull_meV_per_atom": 98, "magnetic_order": "none"}, "notes_on_the_results": {"notes": ["By Löwdin's projections, Sn's valence shell holds 1.43 s and 2.98 p electrons, of which the p orbital along the axis of Vzz holds 1.00 electrons, and the two across it 0.99 each on average. These counts move charge from anions to cations, so they compare only between sites with like neighbours, and to about 0.03 electron. In our tests an imbalance of under 0.2 electron followed the gradient poorly. In a few test crystals an s electron was worth about +3.6 mm/s of shift, and a p electron −0.4."]}, "run_times": {"this_property": ["r²SCAN single point with electric field gradients (4 atoms, 17,640 k-points): 26 s on 16 vCPUs (Intel Xeon).", "r²SCAN single point with electric field gradients (4 atoms, 6,750 k-points): 29 s on 4 vCPUs (Intel Xeon).", "r²SCAN single point (4 atoms, 3,456 k-points): 34 s on 4 vCPUs (Intel Xeon).", "Together these used 11 vCPU-minutes."]}}